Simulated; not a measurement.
{"formula": "Ga2S3", "space_group": "Cc", "property": "second-order optical susceptibility", "method": {"name": "r²SCAN perturbation theory to third order, for the electrons at low frequency with the ions held", "program": "The DFT code, with our own scripts for the figures over directions", "known_error": "In our tests on 17 crystals with gaps over 1.5 eV in r²SCAN, a main entry was typically 15% from the one measured with infrared light and at worst 3 times it, in NaNO₂, and small entries were far rougher."}, "notes": ["The response has local fields but no excitons, and keeps r²SCAN's own gap, which is about 2.3 eV on its k-mesh, though a mesh can miss the band edges.", "d is half of χ⁽²⁾, in Voigt's notation with x along a, y along b and z normal to both. Symmetry, and Kleinman's at low frequency, gives the entries that aren't listed, and all change sign in the inverted crystal.", "A powder's d is Kurtz and Perry's root mean square over orientations, which ignores phase matching. The largest d is a size, without its sign.", "The remaining notes are on the crystal's structure and ground state.", "The gap in r²SCAN is typically 20 to 30% too narrow, by our tests."], "values": {"powder_d_pm_per_V": 8.9, "largest_d_with_pump_and_harmonic_polarised_alike_pm_per_V": 18.8, "light_polarised_for_that_d": "at θ = 3° from z and φ = 0° from x", "d_pm_per_V": {"d33": -18.6, "d31": 8.02, "d32": 5.81, "d13": -1.82, "d11": 0.16, "d12": -0.03}, "refractive_indices_for_light_polarised": {"at θ = 67° from z and φ = 0° from x": 2.307, "along b": 2.338, "at θ = 23° from z and φ = 180° from x": 2.367}, "miller_ratio_pm_per_V": 0.1}, "structure": {"cell": {"a": 11.254, "b": 6.458, "c": 7.059, "beta": 121.07}, "sites": [["Ga", "4a", 0, 0.0664, 0], ["Ga", "4a", 0.1591, 0.4023, 0.4903], ["S", "4a", 0.0303, 0.4128, 0.1076], ["S", "4a", 0.2021, 0.0893, 0.6343], ["S", "4a", 0.3631, 0.413, 0.117]], "relaxed_in": "r²SCAN", "starting_structure": "a measured one from the Crystallography Open Database"}, "ground_state": {"method": "r²SCAN", "program": "dft", "energy_above_hull_meV_per_atom": 0, "magnetic_order": "none"}, "notes_on_the_results": {"notes": ["Miller's ratio is the powder's d over the cube of the mean linear susceptibility. The run bounds its own numerical error at 0.26 pm/V in an entry of d."]}, "run_times": {"this_property": ["r²SCAN DFPT Raman tensors and χ⁽²⁾ with their ground state (10 atoms, 4×4×4 k-mesh, 6×6×6 k-mesh for the field's response in a reduced basis): 18 min on 16 vCPUs (AMD EPYC)."]}}